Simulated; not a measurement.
{"formula": "Y12Co6Bi", "space_group": "Im-3", "property": "electric field gradients and quadrupole couplings", "method": {"name": "r²SCAN", "program": "dft", "known_error": "In our tests on 74 crystals, none a known magnet or with a U, 83 quadrupole couplings lay typically 10% from the measured ones, but small ones can be far off, and in four salts with nearly degenerate d orbitals Fe's Mössbauer splittings were mostly 1.6 to 3 times too large."}, "notes": ["The gradients are for atoms at rest. Vzz is the tensor's principal value of largest size. A coupling is the size of eQVzz/h, for the isotope's tabulated quadrupole moment Q (Stone, IAEA, INDC(NDS)-0833, 2021).", "Spin–orbit coupling is left out, which can move the gradients at and beside Bi. In our tests it moved some heavy elements' by next to nothing, and Bi's in Bi₂Se₃ by over half.", "The gradients are those of the magnetic state, whose order, uneven filling of the orbitals or slight distortion can give a site a gradient or an asymmetry that the structure's symmetry forbids. Where it makes a site's atoms differ, the largest is given. An NQR line leaves out the hyperfine field of that order, which would split it.", "The remaining notes are on the crystal's structure and ground state.", "r²SCAN puts the magnetic metals Cr, Fe and Co too low in energy beside many of their compounds, so one that has been made can seem unstable, most of all where that element is among its competing phases.", "r²SCAN can give a metal moments that are too large, or that the real one lacks, and can choose the wrong order."], "caution": "Some of these results are doubtful; see the notes after them.", "structure": {"cell": {"a": 9.759}, "sites": [["Y", "24g", 0, 0.195, 0.3049], ["Co", "12e", 0.1106, 0, 0.5], ["Bi", "2a", 0, 0, 0]], "relaxed_in": "r²SCAN", "starting_structure": "a calculated one from the Alexandria database"}, "values": {"sites": {"Y": {"Vzz_1e21_V_per_m2": -5.58, "asymmetry": 0.24}, "Co": {"Vzz_1e21_V_per_m2": 6.18, "asymmetry": 0.95, "Vzz_axis": "along ⟨100⟩ (towards a neighbouring Co)", "isotope": "59Co", "quadrupole_coupling_size_MHz": 62.7, "highest_NQR_line_MHz": 12.2}, "Bi": {"Vzz_1e21_V_per_m2": 0.0}}}, "ground_state": {"method": "r²SCAN", "program": "dft", "energy_above_hull_meV_per_atom": 13, "magnetic_order": "ferrimagnetic"}, "notes_on_the_results": {"notes": ["By Löwdin's projections, Co's d orbitals hold 7.95 electrons, and dxy + dx²−y² − (dxz + dyz)/2 − dz² is +0.16, with z along the axis of Vzz. These counts move charge from anions to cations, so they compare only between sites with like neighbours, and to about 0.03 electron. A positive imbalance makes Vzz more positive, but uneven p orbitals, which aren't counted, often outweigh it.", "At Y, a coarser mesh of k-points may change the gradient by up to a quarter, or by 0.04 × 10²¹ V/m² where it is small.", "Where the asymmetry is near 1, Vzz's sign and axis say little."]}, "run_times": {"this_property": ["r²SCAN single point with electric field gradients, 2 runs (19 atoms, spin-polarised): 59 s (6×6×6 k-mesh) and 2.1 min (8×8×8 k-mesh) on 16 vCPUs (AMD EPYC).", "r²SCAN single point (19 atoms, 6×6×6 k-mesh, spin-polarised): 66 s on 16 vCPUs (AMD EPYC).", "Together these used 66 vCPU-minutes."]}}